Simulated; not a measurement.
{"step": "CpH* → (Cp)* + H*", "abbreviations": {"CpH": "cyclopentadiene, C5H6", "Cp": "cyclopentadienyl, C5H5"}, "face": "η₂-CuAl(001)", "about": "Part of a network of reactions for the thermal atomic layer deposition of CuAl on itself. The slab was cut from the crystal at rev-vdW-DF2's lattice (a = 12.064, b = 4.085, c = 6.914 Å), and is 11.3 Å thick, with its lowest 70% of atoms held and Al and Cu outermost. That cell is monoclinic, with β = 124.9°. In rev-vdW-DF2 it had the lowest surface energy of 43 endings of 6 low-index faces that aren't polar, each in its smallest cell, at chemical potentials midway between those of the film's equilibria with its two neighbouring solids. In rev-vdW-DF2's tests of this slab with Cl, CO and an adatom, a finer k-mesh than the energies' moved an energy of adsorption by up to 0.02 eV (1.6%), a wider cell (where the site was the same) by 0.01 eV (1.1%), and more held layers by 0.05 eV (3.6%), where the percentages are of those energies' mean size. The film is taken to be this form of the crystal, though it may grow in another, or be amorphous.", "method": "Plane-wave PAW DFT in our DFT code. rev-vdW-DF2 made the structures and vibrations, from starts that learned potentials proposed, and r²SCAN+rVV10, optB88-vdW and RPBE are single points on those structures. optB88-vdW is close kin to rev-vdW-DF2, so their agreement shows little, and RPBE has no dispersion, so it binds large fragments too weakly. A star marks what is adsorbed. Each fragment is alone in its cell on a clean face, where a film that grows is crowded and rough. Energies are electronic, with no zero-point energy unless they say so. The slab is Al60Cu55, with its lowest 80 atoms held, in a cell of 1.23 nm² by 27.5 Å, with a dipole correction. Its k-mesh is 2×2 shifted for structures and 3×3 shifted for energies, which are extrapolated from a Gaussian smearing of 0.2 eV. Each energy had a search for lower electronic states. rev-vdW-DF2's also tested for a magnet, and the other methods have spin only where it found one. Wavenumbers are with the slab held still, so by the reduced mass the stretch of a bond to one of its atoms is too low, by up to about half where that atom is much the lighter. Reactants and products are each at their lowest found, and apart, from runs that aren't among those timed here. Free molecules and solids were relaxed in rev-vdW-DF2 too, in cells and meshes of their own, and each method has one cutoff for them and the slab. Atoms count as bonded within 1.22 times the sum of their covalent radii plus 0.1 Å, and hollows of different stacking aren't told apart.", "search": "The learned potential PET-MAD began 18 scans and 40 guesses with the bonds half made, and refined the lowest, which it also tried at 24 other places. Another learned potential climbed from 32 copies of the lowest tops. DFT tried 3 of the lowest paths, and a lower one may exist. Moves between sites and conformers are taken to be faster than the step. One calculator jumped between all these structures, which is the likely cause of any warning on its trajectory's energy.", "known_errors": ["Against 15 barriers of small molecules on Ru, Rh, Ir and NiAl, derived from measurements (three are those of functionals that match molecular beams, one of them RPBE), the mean absolute error was 0.41 eV (46% of the mean size) in rev-vdW-DF2, 0.50 (55%) in r²SCAN+rVV10, 0.35 (39%) in optB88-vdW and 0.16 (18%) in RPBE. On average rev-vdW-DF2 put the 7 from the gas 0.56 eV (77%) too low, the 5 splittings on the surface 0.29 eV (31%) too low and the 3 recombinations 0.28 eV (22%) too high. In rev-vdW-DF2, 29 differences between them of over 0.2 eV (0.87 on average) were 58% off, and 86% had the right sign. So rev-vdW-DF2 missed our pass mark (0.2 eV and 25%, with differences under 50% off and 85% right in sign). RPBE met it. Trends between faces are barely tested. No measured case had a halogen, a precursor or a large ligand, or was on Mo or a silicide.", "A random 162 steps were searched again on PET-MAD alone, about three times as hard and from another seed. In rev-vdW-DF2 its top was over 0.1 eV lower (about 14% of a typical barrier) in 24, and that much higher in 11. Only 10 of the lower ones were converged saddles that lead to the products, and those were at most 0.5 eV lower.", "As a test of the program alone, VASP made r²SCAN+rVV10 single points on the same structures for 1099 steps of smaller fragments without spin. Its barriers differed from our DFT code's by a mean 0.004 eV (0.6% of their mean size), and by at most 0.03."], "outcome": "The top is a saddle that was converged on DFT's forces, with a negative curvature along its mode. DFT relaxations from its two sides gave the structures before and after it. Those could stop at 0.05 eV/Å, so either may be a shelf and no true minimum.", "top_above_the_reactants_eV": {"rev-vdW-DF2": 0.87, "r²SCAN+rVV10": 0.97, "optB88-vdW": 0.84, "RPBE": 0.81, "range": "0.16 eV, 18% of their mean size (0.13 eV without RPBE)"}, "top_above_the_free_molecule_eV": {"rev-vdW-DF2": -0.77, "r²SCAN+rVV10": -0.76, "optB88-vdW": -0.89, "RPBE": 0.19, "range": "1.08 eV, 166% of their mean size (0.13 eV without RPBE)", "signs": "differ, but only by RPBE's"}, "reaction_energy_eV": {"rev-vdW-DF2": 0.22, "r²SCAN+rVV10": 0.29, "optB88-vdW": 0.17, "RPBE": 0.17, "range": "0.12 eV, 56% of their mean size (0.12 eV without RPBE)", "signs": "agree"}, "rates": {"about": "By transition-state theory, at kT/h over the highest in free energy of the top and the two sides, with no tunnelling, diffusion or count of equivalent paths. Where two fragments meet, a constant is per site, and is to be multiplied by both coverages. The adsorbate's atoms vibrate harmonically on a rigid slab, with imaginary modes and those under 50 cm⁻¹ raised to that, which understates the entropy of what is loosely bound.", "°C": [200, 300, 400], "forward": {"rev-vdW-DF2_zero_point_change_to_the_top_eV": -0.17, "rev-vdW-DF2_prefactor_over_the_top_at_300_°C_per_s": "1.6e+13", "log10_rate_constant_per_s": {"rev-vdW-DF2": [5.6, 7.0, 8.0], "r²SCAN+rVV10": [4.6, 6.2, 7.3], "optB88-vdW": [6.0, 7.3, 8.3], "RPBE": [6.2, 7.5, 8.4], "range": [1.6, 1.3, 1.1], "range_without_RPBE": [1.4, 1.1, 1.0]}}, "backward": {"rev-vdW-DF2_zero_point_change_to_the_top_eV": -0.04, "rev-vdW-DF2_prefactor_over_the_top_at_300_°C_per_s": "7.3e+11", "log10_rate_constant_per_s": {"rev-vdW-DF2": [5.3, 6.4, 7.2], "r²SCAN+rVV10": [5.0, 6.2, 7.0], "optB88-vdW": [5.2, 6.3, 7.2], "RPBE": [5.4, 6.5, 7.3], "range": [0.4, 0.3, 0.3], "range_without_RPBE": [0.3, 0.2, 0.2]}}, "from_the_gas": {"about": "Of an ideal gas that is trapped at every collision, and then either leaves or takes this step, on 15 sites a nm².", "collisions_per_site_and_s_at_10_Pa": [9900.0, 9000.0, 8300.0], "log10_chance_per_collision": {"rev-vdW-DF2": [0.0, 0.0, 0.0], "r²SCAN+rVV10": [0.0, 0.0, 0.0], "optB88-vdW": [0.0, 0.0, 0.0], "RPBE": [-5.7, -5.4, -5.2], "range": [5.7, 5.4, 5.2], "range_without_RPBE": [0.0, 0.0, 0.0]}}}, "in_rev-vdW-DF2": {"apart": {"CpH*": "C to 1 Al (×4)", "(Cp)*": "C to 1 Al", "H*": "H to 1 Al"}, "along_the_path": {"before": {"eV_against_the_top_on_the_structures_mesh": -0.5, "parting_C7–H9_Å": 1.13, "bonded": "C to 1 Al (×2)"}, "top": {"eV_against_the_top_on_the_structures_mesh": 0.0, "parting_C7–H9_Å": 1.7, "bonded": "C to 1 Al (×2); H to 1 Al"}, "after": {"eV_against_the_top_on_the_structures_mesh": -0.34, "parting_C7–H9_Å": 2.69, "bonded": "C to 1 Al (×2); H to 1 Al"}}, "at_the_top": {"bonds_to_the_slab_Å": {"C3–Al(s)": [2.11], "C5–Al(s)": [2.12], "H9–Al(s)": [1.68]}, "own_bonds_Å": {"C1–C3": 1.45, "C3–C5": 1.53, "C5–C7": 1.46, "C1–C10": 1.38, "C7–C10": 1.43}, "bader_charge_e": -1.45, "bader_charges_e": {"C1": -0.05, "C3": -0.51, "C5": -0.49, "C7": -0.01, "C10": -0.03}, "work_function_eV": {"clean": 4.09, "with_it": 3.87}, "largest_move_of_a_slab_atom_Å": 0.49, "wavenumbers_cm-1": "644i 87 107 164 176 296 328 555 623 666 727 757 787 800 830 846 895 920 974 1033 1038 1088 1192 1206 1309 1365 1432 1531 2929 2980 3082 3085 3119", "structure_Å": "C1 0.00 0.00 2.90; H2 0.08 -1.06 3.15; C3 0.98 0.72 2.10; H4 2.04 0.59 2.36; C5 0.46 2.16 2.08; H6 1.16 2.89 2.54; C7 -0.83 2.13 2.76; H8 -1.29 3.02 3.18; H9 -2.09 2.25 1.64; C10 -1.06 0.80 3.26; H11 -1.95 0.48 3.79; Al(s) 0.83 -0.26 0.24; Al(s) 0.55 3.12 0.19; Al(s) -2.68 1.72 0.16"}}, "notes": ["No barrier was sought between the gas and its adsorbed state."], "run_times": ["a search for a fragment's poses with the learned potential PET-MAD (126 atoms): 785 s on 16 vCPUs (Intel Xeon).", "a search for a step's saddles with the learned potential PET-MAD (126 atoms): 1,151 s on 16 vCPUs (Intel Xeon).", "rev-vdW-DF2 search for a saddle and its ends in our DFT code, with the learned potential PET-MAD choosing the steps (126 atoms): 2,362 s on 16 vCPUs (Intel Xeon).", "rev-vdW-DF2 relaxation of a slab in our DFT code (115 atoms): 109 s on 16 vCPUs (Intel Xeon).", "rev-vdW-DF2 single point on a slab in our DFT code, with a search for lower electronic states, 3 runs (115 to 126 atoms): 61 to 696 s each on 16 vCPUs (AMD EPYC, Intel Xeon).", "r²SCAN+rVV10 single point on a slab in our DFT code, with a search for lower electronic states, 2 runs (115 to 126 atoms): 171 to 400 s each on 16 vCPUs (AMD EPYC, Intel Xeon).", "optB88-vdW single point on a slab in our DFT code, with a search for lower electronic states, 2 runs (115 to 126 atoms): 125 to 266 s each on 16 vCPUs (Intel Xeon).", "RPBE single point on a slab in our DFT code, with a search for lower electronic states, 2 runs (115 to 126 atoms): 43 to 165 s each on 16 vCPUs (AMD EPYC, Intel Xeon).", "searches for saddles and their ends with a learned potential, and not DFT (126 atoms): 16 s on one shared H100.", "rev-vdW-DF2 force constants of an adsorbate by finite differences in our DFT code, 2 runs (126 atoms): 1,332 to 2,357 s each on 16 vCPUs (Intel Xeon)."]}